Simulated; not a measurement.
{"formula": "La2ZnGe3", "space_group": "Fmmm", "property": "optical response and colour of a metal", "method": {"name": "r²SCAN", "program": "dft", "known_error": "In our tests on 21 metals, its reflectance near 633 nm missed the measured one by 4 percentage points in the median, but by 19 to 28 in copper, TiN and AuAl₂, and in an earlier test by 38 in VN."}, "notes": ["The spectrum is that of independent particles, without local fields or spin–orbit coupling. The free electrons' damping isn't calculated, but taken as 0.1 eV. The transitions between bands are smeared by 0.1 eV, and their lifetimes, which would smooth peaks and dips, are left out.", "A reflectance is a flat surface's at normal incidence, and the colour is that of its mirror reflection in daylight. They and ε are means over polarisations. The film is free-standing and has that mean ε, and the sunlight is AM1.5G. The sphere is far smaller than the wavelength, and a value for a range is a mean over photon energy. The dip is the lowest clear local minimum from 390 to 750 nm, and its place is only rough.", "r²SCAN misplaces the f levels of La, so the transitions from or to them are unreliable.", "The lowest plasmon is taken as the first energy at which ε₁ rises through zero with an ε₂ under 2, or under 5 if that zero is sharp. The strongest peak of energy loss can lie far higher. Over 8 eV ε₁ often grazes zero, so the plasmon can be many eV wide, and another zero could have counted. Its energy hasn't been tested against measurement."], "structure": {"cell": {"a": 8.792, "b": 8.568, "c": 14.747}, "sites": [["La", "8f", 0.25, 0.25, 0.25], ["La", "8g", 0.243, 0, 0], ["Zn", "8i", 0, 0, 0.3337], ["Ge", "8i", 0, 0, 0.1693], ["Ge", "16m", 0, 0.2424, 0.4156]], "relaxed_in": "r²SCAN", "starting_structure": "a calculated one, made by putting other elements into a structure from the Materials Project or the Crystallography Open Database and relaxing it with the learned potential PET-OMat"}, "values": {"unscreened_plasma_energy_of_free_electrons_eV": 3.07, "least_unscreened_plasma_energy_over_polarisations_eV": 2.3, "polarisation_of_plasmon_and_onset": "along c", "lowest_plasmon_eV": 13.71, "interband_onset_eV": null, "reflectance_percent": {"450 nm": 42, "550 nm": 47, "633 nm": 50, "650 nm": 52}, "permittivity_at_633_nm": {"ε1": -1.4, "ε2": 14}, "dip_in_reflectance": {"wavelength_nm": 450, "reflectance_percent": 42}, "interband_ε2": {"0.5 eV": 81, "0.75 eV": 56, "1 eV": 36, "1.25 eV": 29, "1.5 eV": 23, "2 eV": 14, "3 eV": 14, "5 eV": 7.8}, "plasmonic_quality_−ε1/ε2_at_633_nm": 0.1, "colour_CIELAB": {"L*": 74, "a*": 2, "b*": 5, "C*": 5}, "sunlight_absorbed_by_an_opaque_piece_percent": 44, "daylight_through_a_10_nm_film_percent": 32, "width_of_hyperbolic_range_eV": 0.0, "absorption_of_a_small_sphere_in_water_um2_per_um3": {"400 to 700 nm": 17, "700 to 1350 nm": 5.7}, "mean_interband_ε2_from_800_to_2500_nm": 42}, "ground_state": {"method": "r²SCAN", "program": "dft", "energy_above_hull_meV_per_atom": 20, "magnetic_order": "none"}, "notes_on_the_results": {"notes": ["The free electrons' plasma energy is 3.07 eV (2.3 along a, 3.3 along b and 3.5 along c). The plasmon is given for light polarised along c, where the crystal conducts best. That polarisation's ε₁ first rises through zero at 1.99 eV, but with an ε₂ of 17 that is too damped to count as a plasmon. The lowest zero that is sharp, or has little loss, is the plasmon at 13.71 eV.", "Up to 8 eV, the mean ε₂ of the transitions between bands has a local peak of 16 at 3.4 eV. For light polarised along c, the ε₂ of the transitions between bands is already over 1 at 0.3 eV, the lowest energy that is looked at, so no onset is given. A clear window, in which it stays under 1 just above the plasmon, is looked for only where the plasmon lies under 5 eV.", "At 633 nm, depending on the polarisation, it reflects 49% along a, 50% along b and 52% along c, a contrast of 3 points.", "The absorption of a small sphere of it in water has no strong, clear peak between 0.5 and 5 eV, but rises to 62 μm² per μm³ by 5 eV. The sphere's plasmon needs ε₁ near −3.5 and a small ε₂.", "From 3.32 eV to 4.27 eV, ε₁ is negative for one polarisation and positive for another, and that is the widest of several such stretches. But to count as hyperbolic it has to be larger in size than ε₂ in both, and no such range is 0.05 eV wide. Within that stretch it comes nearest at 4.12 eV, where ε is 2.3 + 11i along a, −5.2 + 10i along b and −4.8 + 12i along c."]}, "run_times": {"this_property": ["r²SCAN single point with independent-particle optics (12 atoms, 200 k-points, 100-point k-mesh for the optics, 204 bands, k·p interpolation between the k-points): 2.3 min on 4 vCPUs (AMD EPYC)."]}}